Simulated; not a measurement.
{"formula": "Co3B7O13I", "space_group": "R3c", "property": "Bader charges", "method": {"name": "r²SCAN+U (U = 2.3 eV on Co), with Bader's analysis of the density", "program": "our DFT code", "known_error": "In our tests on over 100 crystals, our DFT code's and VASP's mean charges of an element differed by 0.01 e in the median, and by about 0.3 e at most, in perchlorates, where our DFT code's match a calculation with all the electrons."}, "notes": ["A Bader charge is not an oxidation state: in a salt it's usually smaller, and in an alloy it also counts how the atoms share the space.", "Our own script averages the atoms' charges, and gives any maximum of the density on a bond between two like atoms of a non-metal or metalloid to those atoms.", "The values leave out spin–orbit coupling.", "The remaining notes are on the crystal's structure and ground state.", "In our tests on oxides, the gap in r²SCAN with a U missed measured ones by 0.5 eV on average, and was about as often too wide as too narrow.", "With spin–orbit coupling a gap in r²SCAN+U is usually too narrow, so it needn't be nearer the real one than the gap without.", "r²SCAN+U can choose the wrong magnetic order, or give one to a crystal that really has none.", "With a U, an order of the d orbitals can distort a crystal far more than it really does."], "caution": "The crystal's structure or ground state is in some doubt; see the notes after the results.", "structure": {"cell": {"a": 8.583, "c": 21.198}, "sites": [["Co", "18b", 0.0236, 0.5106, 0], ["B", "6a", 0, 0, 0.1014], ["B", "18b", 0.0026, 0.501, 0.2528], ["B", "18b", 0.1015, 0.2042, 0.4754], ["O", "6a", 0, 0, 0.4932], ["O", "18b", 0.0008, 0.1601, 0.6059], ["O", "18b", 0.0225, 0.2188, 0.9163], ["O", "18b", 0.0248, 0.4378, 0.6915], ["O", "18b", 0.0728, 0.3761, 0.134], ["I", "6a", 0, 0, 0.2573]], "relaxed_in": "r²SCAN+U (U = 2.3 eV on Co)", "starting_structure": "a measured one from the Crystallography Open Database"}, "values": {"mean_charges_e": {"Co": 1.38, "B": 2.44, "O": -1.59, "I": -0.51}, "mean_basin_volumes_Å3": {"Co": 10.6, "B": 1.2, "O": 11.6, "I": 34.6}}, "ground_state": {"method": "r²SCAN+U", "program": "our DFT code", "energy_above_hull_meV_per_atom": 0, "magnetic_order": "antiferromagnetic"}, "notes_on_the_results": {"notes": ["The remaining notes are on the crystal's structure and ground state.", "The crystal's relaxation began in space group F-43c with 48 atoms in the primitive cell, and didn't keep that symmetry.", "The ground state's band edges weren't searched for again with spin–orbit coupling, so its gap with that may be too wide."]}, "run_times": {"this_property": ["Our DFT code, r²SCAN+U single point with Bader charges (48 atoms, 108 k-points, spin-polarised): 8.1 min on 16 vCPUs (AMD EPYC)."]}}